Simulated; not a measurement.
{"formula": "CdBe2Se3", "space_group": "Fdd2", "property": "point defect", "of": {"defect": "Be vacancy", "site": ["Be", "8a", 0, 0, 0.4989]}, "method": {"name": "HSE06 supercell at one k-point, with the atoms held where r²SCAN left them after a search in PBEsol, and corrected for its size", "program": "VASP 6.6.1, with our DFT code for the band gap and the permittivities, and pydefect 0.10.1 for the correction", "known_error": "This sort of defect wasn't checked systematically, but donors' levels deeper than 0.1 eV were 0.3 eV from measured ones on average, and anion vacancies' 0.5 eV; it binds localised holes less deeply than our study in r²SCAN, by up to 2 eV in the widest gaps."}, "notes": ["At a charge of 0 or above, the vacancy's holes can bond the anions around it in many ways. So further starting structures brought those anions together, or moved one towards the empty site. The most promising new structures, if any, were also relaxed in r²SCAN, and count where it finds them clearly lower. A still lower one isn't ruled out.", "The remaining notes are on the crystal's structure and ground state.", "The gap in r²SCAN is typically 20 to 30% too narrow, by our tests."], "caution": "Some of these results are doubtful; see the notes after them.", "values": {"host_band_gap_eV": 3.34, "stable_charges": [0, -1, -2], "further_charges_may_be_stable": true, "transition_levels": [{"charges": "0/-1", "above_valence_band_eV": null, "below_conduction_band_eV": null}, {"charges": "-1/-2", "above_valence_band_eV": 0.83, "below_conduction_band_eV": 2.52}]}, "structure": {"cell": {"a": 7.817, "b": 23.376, "c": 10.769}, "sites": [["Cd", "16b", 0.0056, 0.172, 0], ["Be", "8a", 0, 0, 0.0007], ["Be", "8a", 0, 0, 0.4989], ["Be", "16b", 0.0016, 0.1649, 0.4972], ["Se", "16b", 0.0033, 0.2635, 0.1389], ["Se", "16b", 0.0268, 0.4243, 0.6218], ["Se", "16b", 0.0283, 0.082, 0.6102]], "relaxed_in": "r²SCAN", "starting_structure": "a calculated one from the Alexandria database"}, "ground_state": {"method": "r²SCAN", "program": "our DFT code", "energy_above_hull_meV_per_atom": 52, "magnetic_order": "none"}, "notes_on_the_results": {"notes": ["Charges from +4 to −2 were calculated, in a supercell of 72 atoms whose images lie 10.8 Å apart. There, at one mean-value k-point, away from Γ, VASP relaxed 43 defect structures with PBEsol, and then, with r²SCAN, the best at each charge that the defect held. A relaxation stops, often at its first step in the second functional, once it is predicted to gain under 4 meV more in the first or 8 meV in the second, and that gain is counted. One that runs out of steps may have up to 50 meV left. The size correction (after Kumagai and Oba) uses a static permittivity of 8.8 to 9.3 by axis. Of three sites it is on the one that is lowest at a charge of −2, by 0.24 and 0.26 eV in PBEsol. Its other charges were started only there, and on another site its levels may differ.", "VASP then ran HSE06 on two of the defect's structures and on the perfect cell, with the atoms held. Those are the states that were stable in r²SCAN or might become so, and the hybrid hasn't tested any other charge. The valence-band top is the perfect cell's highest level, moved by r²SCAN's step from its k-point to the true top, and the gap of 3.3 eV is HSE06's by our DFT code.", "As the Fermi level rises through the gap, the defect's charge goes from 0 to −1, then −2. (0/−1) isn't settled: at a charge of 0, a further hole may well be held like the one before it, but this method can't show by how much. (−1/−2) lies 0.83 eV above the valence-band top and 2.52 eV below the conduction-band bottom. It isn't known whether the defect can turn positive.", "Counting from the valence-band top, the study from r²SCAN's energies, in the same gap, has (0/−1) not settled; (−1/−2) at 1.14 eV. That study's energy at a charge of −1 isn't plain r²SCAN's, whose self-interaction tends to spread a carrier. The trapped hole's energy is taken from its orbital, as calculated in the same structure without that carrier.", "At a charge of −2, its 4 nearest Se (at first 2.27 to 2.33 Å away) move about 0.1 Å outwards. At a charge of −1, with one unpaired electron and 58% of the atoms' spin on one Se, its 4 nearest Se (at first 2.27 to 2.33 Å away) move by up to 0.3 Å outwards.", "With self-interaction taken out, the study in r²SCAN traps a hole 1.14 eV from the valence-band top, at a charge of −1. Methods can differ by half an eV or more on such a carrier, even on one structure.", "HSE06 often makes so wide a gap too narrow, by a few tenths of an eV or, in the widest, by over 2 eV, so levels may lie further from one edge or both than is given, and one just inside the true gap may be missed."]}, "run_times": {"this_property": ["Our DFT code, r²SCAN single point (24 atoms, 25 k-points): 26 s on 4 vCPUs (AMD EPYC).", "Our DFT code, HSE06 single point with band energies (24 atoms, 25 k-points, bands at 2 k-points): 4.1 min on 16 vCPUs (AMD EPYC).", "Our DFT code, r²SCAN single point with band energies (24 atoms, 48 k-points, bands at 4 k-points): 36 s on 4 vCPUs (AMD EPYC).", "Our DFT code, r²SCAN DFPT Γ-point phonons, permittivity and Born charges with their ground state (24 atoms, 32 k-points, further k-points of its own for the field's response): 3.4 min on 16 vCPUs (AMD EPYC).", "pydefect, finite-size charge corrections, 49 runs: 2 to 6 s each on 4 vCPUs, summing to 2.1 min.", "Its runs, timed or not, include those on the perfect crystal, and the semilocal search for the defect's structures."]}}